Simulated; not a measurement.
{"formula": "NiRh8", "space_group": "I4/mmm", "property": "orbital make-up of the electronic states", "method": {"name": "r²SCAN, with Löwdin's projections of the states", "program": "our DFT code", "known_error": "In our tests on 61 crystals, our DFT code and VASP agreed within 0.05 eV on a centre and 1 point on a share nine times in ten, but another choice of orbitals often changes a share by 10 to 60% of itself, and typically moves a centre by 0.1 eV, or by 0.3 for an early metal's d and 0.7 for a metal's p."}, "notes": ["Our DFT code projects the states on free atoms' orbitals, made orthogonal by Löwdin's method, and our own script averages over energy, so counts and shares are approximate.", "A shell's centre is the mean energy of the middle 80% of its filled states, over all its element's atoms, and its marks are the means around their 10% and 90% points. Its count includes its share of the bonds, so a formally empty shell has one too.", "Energies are from the Fermi level, and states are counted down to −12 eV. A shell may have gaps between its marks, so its centre is a mean and needn't be a level. Weight in a distant band can pull a mark far out, and the centre too.", "Densities of states are of both spins, and are converged to about 5%, except beside narrow peaks and in dips. Those at the Fermi level are averaged over about 0.1 eV, so beside a steep edge they take in its tail.", "The rest of the states lies in shells that aren't named, such as most elements' outer s, or in no orbital, as between the atoms. Most metals' empty p shells aren't projected on, so their neighbours' counts and shares take in part of that weight.", "The remaining notes are on the crystal's structure and ground state.", "r²SCAN can give a metal moments that are too large, or that the real one lacks, and can choose the wrong order."], "structure": {"cell": {"a": 8.001, "c": 3.772}, "sites": [["Ni", "2a", 0, 0, 0], ["Rh", "8h", 0.3342, 0.3342, 0], ["Rh", "8i", 0.3327, 0, 0]], "relaxed_in": "r²SCAN", "starting_structure": "a calculated one from the Alexandria database"}, "values": {"filled_shells": {"Ni 3d": {"electrons_per_atom": 8.7, "centre_eV": -2.13, "lower_mark_eV": -4.2, "upper_mark_eV": -0.7}, "Rh 4d": {"electrons_per_atom": 8.1, "centre_eV": -3.16, "lower_mark_eV": -5.5, "upper_mark_eV": -0.7}}, "states_at_the_fermi_level_per_eV_per_atom": 1.36, "mean_states_per_eV_per_atom_in_ranges_from_the_fermi_level": {"−1.5 to 0 eV": 1.35, "−0.3 to 0 eV": 1.27, "0 to 0.3 eV": 1.61, "0 to 1.5 eV": 1.01}, "shares_at_the_fermi_level_percent": {"Rh 4d": 88, "Ni 3d": 8, "the rest": 4}, "states_at_the_fermi_level_per_eV_per_atom_of_its_element": {"Ni 3d": 0.98, "Rh 4d": 1.34}}, "ground_state": {"method": "r²SCAN", "program": "our DFT code", "energy_above_hull_meV_per_atom": 32, "magnetic_order": "antiferromagnetic"}, "notes_on_the_results": {"notes": ["Within 1.5 eV of the Fermi level the density of states, per eV and atom and averaged over about 0.1 eV, is highest (1.85) at +0.30 eV. Within 1.5 eV of the Fermi level it is lowest (0.21) at the upper end of that range."]}, "run_times": {"this_property": ["Our DFT code, r²SCAN single point with density of states (18 atoms, 250 k-points, 1,088-point k-mesh for the density of states, spin-polarised): 59 s on 16 vCPUs (AMD EPYC)."]}}